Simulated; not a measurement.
{"formula": "U2PuO6", "space_group": "Immm", "property": "relaxed structure and formation energy", "method": {"name": "r²SCAN+U (U = 1 eV on uranium and 1 eV on Pu)", "program": "dft", "known_error": "On 18 oxides and halides of Np and Pu in our tests, each left out of the fit of its elements' energies, it missed measured formation enthalpies by 0.04 eV per atom on average, but, partly against estimated enthalpies, it put some halides 0.05 to 0.27 too low."}, "notes": ["A learned potential took the relaxation's first steps, and DFT finished it. No distortion of lower symmetry was looked for, except any that an order of spins or orbitals brings, so the crystal may be unstable against one.", "The values with spin–orbit coupling rest on a further run, with no atom moved and the spins started along c. All the others leave it out.", "The hull is built from a list of measured and predicted phases of these elements, in the same method. Most of those were relaxed by a learned potential and then loosely by DFT, which in a few left the potential's cell as it was.", "The energies of the metals with a U, and of O₂, F₂ and Cl₂, each have a shift that is fitted to measured formation enthalpies.", "The density takes Pu's mass number as 244.", "A label such as O1 counts that element's sites, in the structure's order.", "The formation energy is relative to uranium's fitted energy, Pu's fitted energy and O₂'s fitted energy.", "Our list of phases has no other structure of this formula, so none was compared.", "The moments on uranium and plutonium are the spins alone, without the orbital moment, which opposes the spin and is usually as large or larger. The real moments on uranium and plutonium, and their order, may be quite different, or they may vanish.", "Uranium and plutonium have no stable isotopes, so this crystal is radioactive.", "Its gap is called direct or indirect in the zone of the magnetic cell, which is twice as large as the crystal's primitive cell and folds its bands.", "The formation energy isn't corrected for spin–orbit coupling.", "In our tests on UO₂, CeO₂ and CeF₃, the gap in r²SCAN+U was about 1 to 3 eV too narrow (against the measured gaps in Chen and Kaltsoyannis, J. Phys. Chem. C 126, 11426, 2022; Lukens et al., Chemical Science, 2023; and Itoh et al., Journal of Luminescence, 2009).", "r²SCAN+U can choose the wrong magnetic order, or give one to a crystal that really has none."], "caution": "Some of these results are doubtful; see the notes after them.", "structure": {"cell": {"a": 3.799, "b": 5.47, "c": 11.708}, "sites": [["U", "4i", 0, 0, 0.3347], ["Pu", "2a", 0, 0, 0], ["O", "4h", 0, 0.253, 0.5], ["O", "8l", 0, 0.253, 0.1659]], "relaxed_in": "r²SCAN+U (U = 1 eV on uranium and 1 eV on Pu)", "before_relaxation": {"source": "a calculated one from the Alexandria database", "space_group": "Immm", "cell": {"a": 3.835, "b": 5.42, "c": 11.443}, "sites": [["U", "4i", 0, 0, 0.3344], ["Pu", "2a", 0, 0, 0], ["O", "4h", 0, 0.2406, 0.5], ["O", "8l", 0, 0.2546, 0.1705]]}}, "values": {"formation_energy_eV_per_atom": -3.664, "energy_above_hull_meV_per_atom": 6, "band_gap_eV": 0.55, "gap_is_direct": true, "least_direct_gap_eV": 0.55, "density_g_per_cm3": 11.14, "volume_Å3_per_atom": 13.52, "magnetic_order": "antiferromagnetic", "kind_of_order_is_decided_in_this_method": true, "net_moment_μB_per_formula_unit": 0.0, "band_gap_with_spin_orbit_eV": 0.54, "dimensions_of_bonding": 3, "is_polar": false, "nearest_neighbours_Å": {"Pu–O": 2.33, "U–O": 2.33}, "neighbours": {"U": "8 O (4 at 2.33, 2 at 2.38 and 2 at 2.41 Å) [UO₈ cube]", "Pu": "8 O (4 at 2.33 and 4 at 2.39 Å) [PuO₈ cube]", "O1": "2 Pu at 2.33 Å and 2 U at 2.38 Å", "O2": "3 U (2 at 2.33 and 1 at 2.41 Å) and 1 Pu at 2.39 Å"}, "shortest_distances_of_other_pairs_Å": {"U–U": 3.8, "Pu–Pu": 3.8, "U–Pu": 3.85}, "lowest_mixture_of_other_formulas": [{"formula": "UPuO4", "space_group": "P4/mmm", "share_of_atoms": 0.667, "formation_energy_eV_per_atom": -3.658, "structure_is_by_analogy": true}, {"formula": "UO2", "space_group": "Cmce", "share_of_atoms": 0.333, "formation_energy_eV_per_atom": -3.696, "structure_is_from": "our own calculations"}], "energy_above_that_mixture_meV_per_atom": 6}, "notes_on_the_results": {"notes": ["Through its 8 O, U shares edges with 7 U and 5 Pu. Through its 8 O, Pu shares edges with 10 U and 2 Pu.", "The relaxed crystal is itself among the listed phases, one from Alexandria.", "An order of the f orbitals strains the crystal by up to 0.3% and shifts atoms by up to 0.03 Å, which is averaged out in the structure that is given.", "Occupations of the f shells' natural orbitals, out of 1 for each spin, with U = 1 eV on Pu and 1 eV on uranium: U, majority 0.96 × 2, 0.16, 0.08, 0.06, 0.05 × 2 and minority 0.13, 0.06 × 3, 0.04 × 2, 0.03; Pu, majority 0.99 × 4, 0.20, 0.16, 0.13 and minority 0.14, 0.06 × 2, 0.04 × 4. These 5f orbitals are found without spin–orbit coupling, which would mix them, so the real states are combinations of them.", "The electrons with a U may settle in several states, and this is the lowest that a search found in this cell. The orbitals with a U have less symmetry than the starting structure, and the atoms were free to follow.", "Spin–orbit coupling changes the gap by at most a third, and on average narrows the direct gaps by under a third of the least one, so the bands are taken not to be inverted by it."]}, "run_times": {"relaxation_and_ground_state": ["The learned potential PET-OMat, first guess at the structure, which DFT may not use (9 atoms): 8 s on 4 vCPUs (AMD EPYC).", "r²SCAN+U single point, 12 runs (spin-polarised): from 48 s (9 atoms, 72 k-points) to 5.2 min (9 atoms, 384 k-points) on 4 vCPUs (Intel Xeon), summing to 26 min.", "r²SCAN+U single point, 11 runs (spin-polarised): from 43 s (18 atoms, 64 k-points, light settings) to 12 min (18 atoms, 240 k-points) on 16 vCPUs (Intel Xeon), summing to 28 min.", "r²SCAN+U search for the lowest filling of the orbitals, 3 runs (spin-polarised, light settings): from 3.6 min (9 atoms, 32 k-points) to 8.0 min (18 atoms, 16 k-points) on 4 vCPUs (Intel Xeon), summing to 19 min.", "r²SCAN+U relaxation, 7 runs (spin-polarised): from 1.7 min (9 atoms, 320 k-points, 2 steps) to 60 min (18 atoms, 108 k-points, 12 steps) on 16 vCPUs, summing to 2.0 h.", "r²SCAN+U relaxation (36 atoms, 120 k-points, spin-polarised, 8 steps): 94 min on 32 vCPUs (Intel Xeon).", "r²SCAN+U relaxation, with its SCF unconverged, 3 runs (spin-polarised): from 4.2 min (18 atoms, 108 k-points) to 13 min (36 atoms, 120 k-points) on 16 vCPUs (Intel Xeon), summing to 22 min.", "r²SCAN+U single point, with its SCF unconverged (18 atoms, 25 k-points, spin-polarised, light settings): 7.5 min on 4 vCPUs (Intel Xeon).", "r²SCAN+U single point with band energies, 3 runs (18 atoms, spin-polarised): from 48 s (54 k-points, bands at 12 k-points) to 1.7 min (240 k-points, bands at 170 k-points) on 16 vCPUs (Intel Xeon), summing to 4.2 min.", "r²SCAN+U+SOC single point with band energies, 2 runs (18 atoms, 54 k-points): 7.6 min (bands at 12 k-points) and 17 min (with a search for the band edges over many further k-points) on 16 vCPUs (Intel Xeon).", "Together these used 107 vCPU-hours."]}}